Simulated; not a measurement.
{"formula": "BaGe2As2", "space_group": "P4_2mc", "property": "point defect", "of": {"defect": "interstitial H"}, "method": {"name": "DD-RSH-CAM supercell at one k-point, with the atoms held where r²SCAN+rVV10 left them after a search in PBEsol, and corrected for its size", "program": "VASP 6.6.1, with our DFT code for the band gap and the permittivities, and pydefect 0.10.1 for the correction", "known_error": "Hydrogen's levels were 0.13 eV from measured ones on average in eight semiconductors."}, "notes": ["Charges from +3 to −1 were calculated, in a supercell of 60 atoms whose images lie 11.1 Å apart. There, at one mean-value k-point, away from Γ, VASP relaxed 16 defect structures with PBEsol, and then, with r²SCAN+rVV10, the best at each charge that the defect held. A relaxation stops, often at its first step in the second functional, once it is predicted to gain under 4 meV more in the first or 8 meV in the second, and that gain is counted. One that runs out of steps may have up to 50 meV left. The size correction (after Kumagai and Oba) uses a static permittivity of 17 to 21 by axis.", "Only its likeliest places were calculated, so a lower one may have been missed. Only the nearest neighbours are listed, so longer bonds may be left out."], "caution": "The crystal's structure or ground state is in some doubt; see the notes after the results.", "values": {"host_band_gap_eV": 0.65, "stable_charges": [1, -1], "transition_levels": [{"charges": "+1/-1", "above_valence_band_eV": 0.51, "below_conduction_band_eV": 0.13}]}, "structure": {"cell": {"a": 7.815, "c": 8.663}, "sites": [["Ba", "2a", 0, 0, 0], ["Ba", "2c", 0, 0.5, 0.023], ["Ge", "4e", 0.1633, 0.5, 0.6076], ["Ge", "4e", 0.3346, 0.5, 0.3673], ["As", "8f", 0.2307, 0.2457, 0.7555]], "relaxed_in": "r²SCAN+rVV10", "starting_structure": "a measured one from the Crystallography Open Database"}, "ground_state": {"method": "r²SCAN+rVV10", "program": "our DFT code", "energy_above_hull_meV_per_atom": 0, "magnetic_order": "none"}, "notes_on_the_results": {"notes": ["VASP then ran DD-RSH-CAM on two of the defect's structures and on the perfect cell, with the atoms held. Those are the states that were stable in r²SCAN or might become so, and the hybrid hasn't tested any other charge. The valence-band top is the perfect cell's highest level, moved by r²SCAN's step from its k-point to the true top, and the gap of 0.6 eV is DD-RSH-CAM's by our DFT code. DD-RSH-CAM's share of exact exchange falls from 100% at short range to 8% at long range, which is the inverse of the crystal's electronic permittivity, and is half way between at 0.4 Å.", "As the Fermi level rises through the gap, the defect's charge goes from +1 to −1. (+1/−1) lies 0.51 eV above the valence-band top and 0.13 eV below the conduction-band bottom. It takes more than one electron at once (negative U), and there the charge 0 lies 0.12 eV higher by a hydrogen-like estimate.", "Counting from the valence-band top, the study from r²SCAN+rVV10's energies, in HSE06's gap of 0.7 eV, has (+1/−1) at 0.42 eV. That puts (+1/−1) 0.28 eV below HSE06's conduction-band bottom.", "At a charge of +1, it has 1 As at 1.55 Å. At a charge of −1, it has 1 Ge at 1.61 Å, and one Ge atom has moved 0.8 Å towards it.", "The remaining notes are on the crystal's structure and ground state.", "In r²SCAN+rVV10, a gap as narrow as this crystal's is often half the real one, or less."]}, "run_times": {"this_property": ["Our DFT code, r²SCAN DFPT permittivity and Born charges with their ground state (20 atoms, 5×5×5 k-mesh, further k-points of its own for the field's response): 3.7 min on 16 vCPUs (AMD EPYC).", "Our DFT code, RPA@r²SCAN dielectric matrix at one q-point with its ground state (20 atoms, 1 k-point, 2,207 empty bands, 100 eV screening cutoff): 59 s on 16 vCPUs (AMD EPYC).", "Our DFT code, DD-RSH-CAM single point (20 atoms, 32 k-points): 2.8 min on 32 vCPUs (Intel Xeon).", "Our DFT code, DD-RSH-CAM's screened stand-in single point with band energies (20 atoms, 32 k-points, bands at 1 k-point): 3.0 min on 32 vCPUs (AMD EPYC).", "Our DFT code, r²SCAN single point, 2 runs (20 atoms): 18 s (3×3×3 k-mesh) and 43 s (5×5×5 k-mesh) on 4 vCPUs (AMD EPYC).", "Our DFT code, r²SCAN single point with band energies, 2 runs (20 atoms, 48 k-points): 18 s (bands at 16 k-points) and 30 s (bands at 46 k-points) on 16 vCPUs (AMD EPYC).", "Our DFT code, r²SCAN single point with band energies (20 atoms, 32 k-points, bands at 4 k-points): 26 s on 4 vCPUs (AMD EPYC).", "Our DFT code, HSE06 single point with band energies (20 atoms, 32 k-points, bands at 1 k-point): 2.2 min on 32 vCPUs (AMD EPYC).", "Our DFT code, r²SCAN DFPT Γ-point phonons, permittivity and Born charges with their ground state (20 atoms, 5×5×5 k-mesh, further k-points of its own for the field's response): 7.5 min on 16 vCPUs (AMD EPYC).", "pydefect, finite-size charge corrections, 18 runs: 2 to 3 s each on 4 vCPUs, summing to 37 s.", "Its runs, timed or not, include those on the perfect crystal, and the semilocal search for the defect's structures."]}}